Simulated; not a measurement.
{"series": "The residual resistivity of RuAl (CsCl type) with Zn on sites of Ru", "what_changes": "their number", "about": "These values are gathered from the members' own records, and the series may have further members that aren't given here. A pair of members is compared in the methods that have both. The methods disagree on it if two put it in opposite orders, each by more than any stated margin, and it's otherwise too close to tell if one is within that margin. Signs are counted likewise. A percentage is null where the mean size is within the margin. Agreement between methods doesn't show that they're right.", "quantities": [{"quantity": "the residual resistivity, in µΩ·cm", "methods_and_checks": ["The Kubo–Greenwood formula on plane-wave DFT in VASP, with our own extrapolation from an added scattering rate η to none, in three random supercells of about 200 sites, with their atoms at rest after relaxations by a learned potential and then PBEsol. The cells' scatter leaves a value unsure by several per cent or more, in all the methods alike, so close members' order is unsure. We didn't calculate whether a crystal would hold so much disorder. We compared about 680 of our results with about 3 defects for each 100 sites, in PBEsol, with the dilute limit by another method and program, which they needn't match exactly. In hosts with ample carriers, about 530 defects with no spin gave a median of 0.99 times that limit, with four fifths between 0.78 and 1.22 times, and all between 0.3 and 2.5. Another 70 weak scatterers, whose limit is under 5 µΩ·cm, gave 0.8 to 2.3 times, and 34 that were run with spin 0.2 to 1.9. In semimetals and other hosts with few carriers, 46 gave 0.1 to 3.3 times. That leaves out the cases that we call unresolved and ten whose guests lay in another place, and no larger amount was compared. The functionals share these errors, so their spread is no bound on them. This method narrowly passed its lab check on crystals. r²SCAN (or PBEsol, for three with moments) was off by a factor of 1.32 on average, where our limit for passing is 1.35, against the measured residual resistivities of 21 crystals with 2 to 26% of vacancies or solutes. It gave 0.6 to 1.3 times the measured value, but 3.5 times for one nitride whose perfect crystal is unstable. It put in the right order all ten pairs that differ only in amount, and whose measured values differ by over 20%. None had interstitials or exchanged atoms, and none was of NiAl, TiN, Ru, Mo, Rh or Ir."], "members": [{"member": "2.8 for each 100 of all its sites, which is 6% of its Ru sites", "r²SCAN": 16.8, "PBEsol": 17.3, "LDA": 17.4}, {"member": "6.1 for each 100 of all its sites, which is 12% of its Ru sites", "r²SCAN": 40.0, "PBEsol": 41.0, "LDA": 41.0}, {"member": "11.8 for each 100 of all its sites, which is 24% of its Ru sites", "r²SCAN": 102.0, "PBEsol": 97.7, "LDA": 96.7}], "agreement": {"margin": 2.0, "all methods": {"on_each_member's_sign": {"agree": 3, "disagree": 0}, "on_each_pair's_order": {"agree": 3, "disagree": 0}}, "PBEsol against r²SCAN": {"on_each_member's_sign": {"agree": 3, "disagree": 0}, "on_each_pair's_order": {"agree": 3, "disagree": 0}, "mean_difference": -0.933, "mean_absolute_difference_as_percent_of_the_mean_size": 3.7, "mean_absolute_difference_in_changes_between_members_as_percent_of_their_mean_size": 6.2}, "LDA against r²SCAN": {"on_each_member's_sign": {"agree": 3, "disagree": 0}, "on_each_pair's_order": {"agree": 3, "disagree": 0}, "mean_difference": -1.23, "mean_absolute_difference_as_percent_of_the_mean_size": 4.3, "mean_absolute_difference_in_changes_between_members_as_percent_of_their_mean_size": 7.4}}}]}